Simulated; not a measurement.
{"series": "A free film of a compound in the phase polar orthorhombic (Pca2₁) with (100) faces, 4 layers of cations thick, with its lattice free, bare", "what_changes": "the compound", "about": "These values are gathered from the members' own records, and the series may have further members that aren't given here. A pair of members is compared in the methods that have both. The methods disagree on it if two put it in opposite orders, each by more than any stated margin, and it's otherwise too close to tell if one is within that margin. Signs are counted likewise. A percentage is null where the mean size is within the margin. Agreement between methods doesn't show that they're right.", "quantities": [{"quantity": "the film's energy over the compound's usual crystal, in meV per cation", "methods_and_checks": ["Single points, in VASP unless another code is named, on r²SCAN+rVV10 structures that the learned potential PET-MAD searched, at 0 K with static nuclei. One-shot HSE06 is HSE06's energy and levels on r²SCAN+rVV10's orbitals, without self-consistency. r²SCAN+rVV10's bare surface energies, as means over Wulff shapes, against 17 measured on oxides, nearly all by calorimetry on powders: 28% off on average (our mark is 25%), and 7 are too large in size; the changes between them are 79% off (mark 50%), and 37 of 49 go the right way. This missed our marks. The measurements disagree too: monoclinic ZrO2 has 3.45 J/m² by its heat of solution (Radha et al., 2009), and 1.93 by that of adsorbing water (Drazin and Castro, 2015). r²SCAN+rVV10's shifts of the outer atoms, against 18 from diffraction on TiO2, Al2O3, MgO and ZnO: 64% off on average (our mark is 40%), and 12 are too large in size; 16 of 18 have the right sign. This missed our marks. A search with twice the effort, from another seed, found a lower form, by over 0.02 J/m², in 0 of 40 bare films that keep their phase. The largest gain was 0.00 J/m², or 0% of their mean surface energy. The records give the forms so found, but a film with no such start may have missed as much."], "members": [{"member": "HfO2", "note": "It has left its phase, as it was cut, and its middle fits the polar orthorhombic (Pmn2₁) crystal. The levels' k-mesh misses the film's lowest empty level, so its electron affinity and gap aren't given.", "r²SCAN+rVV10": 605.5, "r²SCAN": 516.0, "PBEsol": 486.2, "LDA": 573.0, "one-shot HSE06": 459.6, "HSE06": 458.9}, {"member": "ZrO2", "note": "It isn't the lowest form, as even at the crystal's own lattice a film that we count as having left this phase lies 0.39 J/m² lower in r²SCAN+rVV10.", "r²SCAN+rVV10": 871.6, "r²SCAN": 786.2, "PBEsol": 744.0, "LDA": 836.1, "one-shot HSE06": 746.8, "HSE06": 746.1}, {"member": "Hf0.5Zr0.5O2", "note": "It has left its phase, as it was cut.", "r²SCAN+rVV10": 546.3, "r²SCAN": 451.7, "PBEsol": 424.7, "LDA": 523.5, "one-shot HSE06": 392.3, "HSE06": 392.1}], "agreement": {"margin": 4.0, "all methods": {"on_each_member's_sign": {"agree": 3, "disagree": 0}, "on_each_pair's_order": {"agree": 3, "disagree": 0}}, "r²SCAN against r²SCAN+rVV10": {"on_each_member's_sign": {"agree": 3, "disagree": 0}, "on_each_pair's_order": {"agree": 3, "disagree": 0}, "mean_difference": -89.8, "mean_absolute_difference_as_percent_of_the_mean_size": 13.3, "mean_absolute_difference_in_changes_between_members_as_percent_of_their_mean_size": 2.8}, "PBEsol against r²SCAN+rVV10": {"on_each_member's_sign": {"agree": 3, "disagree": 0}, "on_each_pair's_order": {"agree": 3, "disagree": 0}, "mean_difference": -123.0, "mean_absolute_difference_as_percent_of_the_mean_size": 18.2, "mean_absolute_difference_in_changes_between_members_as_percent_of_their_mean_size": 2.6}, "LDA against r²SCAN+rVV10": {"on_each_member's_sign": {"agree": 3, "disagree": 0}, "on_each_pair's_order": {"agree": 3, "disagree": 0}, "mean_difference": -30.3, "mean_absolute_difference_as_percent_of_the_mean_size": 4.5, "mean_absolute_difference_in_changes_between_members_as_percent_of_their_mean_size": 3.9}, "one-shot HSE06 against r²SCAN+rVV10": {"on_each_member's_sign": {"agree": 3, "disagree": 0}, "on_each_pair's_order": {"agree": 3, "disagree": 0}, "mean_difference": -142.0, "mean_absolute_difference_as_percent_of_the_mean_size": 21.0, "mean_absolute_difference_in_changes_between_members_as_percent_of_their_mean_size": 9.0}, "HSE06 against r²SCAN+rVV10": {"on_each_member's_sign": {"agree": 3, "disagree": 0}, "on_each_pair's_order": {"agree": 3, "disagree": 0}, "mean_difference": -142.0, "mean_absolute_difference_as_percent_of_the_mean_size": 21.1, "mean_absolute_difference_in_changes_between_members_as_percent_of_their_mean_size": 8.8}}}, {"quantity": "the film's gap, in eV", "methods_and_checks": ["Single points, in VASP unless another code is named, on r²SCAN+rVV10 structures that the learned potential PET-MAD searched, at 0 K with static nuclei. One-shot HSE06 is HSE06's energy and levels on r²SCAN+rVV10's orbitals, without self-consistency. The crystals' ionisation energies in HSE06, one-shot or self-consistent, against 9 from photoemission on oxides and GaN: 7% off on average (our mark is 10%), and 3 are too large in size; the changes between them are 71% off (mark 50%), and 24 of 27 go the right way. This missed our marks. A search with twice the effort, from another seed, found a lower form, by over 0.02 J/m², in 0 of 40 bare films that keep their phase. The largest gain was 0.00 J/m², or 0% of their mean surface energy. The records give the forms so found, but a film with no such start may have missed as much. One-shot gaps are wider than self-consistent ones by 10% in TiO2, 32% in CeO2, and within 5% of them in our other compounds that had both."], "members": [{"member": "HfO2", "note": "It has left its phase, as it was cut, and its middle fits the polar orthorhombic (Pmn2₁) crystal. The levels' k-mesh misses the film's lowest empty level, so its electron affinity and gap aren't given."}, {"member": "ZrO2", "note": "It isn't the lowest form, as even at the crystal's own lattice a film that we count as having left this phase lies 0.39 J/m² lower in r²SCAN+rVV10.", "r²SCAN+rVV10": 3.4, "one-shot HSE06": 4.59, "HSE06": 4.45}, {"member": "Hf0.5Zr0.5O2", "note": "It has left its phase, as it was cut.", "r²SCAN+rVV10": 4.92, "one-shot HSE06": 6.19, "HSE06": 6.07}], "agreement": {"margin": 0.05, "all methods": {"on_each_member's_sign": {"agree": 2, "disagree": 0}, "on_each_pair's_order": {"agree": 1, "disagree": 0}}, "one-shot HSE06 against r²SCAN+rVV10": {"on_each_member's_sign": {"agree": 2, "disagree": 0}, "on_each_pair's_order": {"agree": 1, "disagree": 0}, "mean_difference": 1.23, "mean_absolute_difference_as_percent_of_the_mean_size": 29.6, "mean_absolute_difference_in_changes_between_members_as_percent_of_their_mean_size": 5.3}, "HSE06 against r²SCAN+rVV10": {"on_each_member's_sign": {"agree": 2, "disagree": 0}, "on_each_pair's_order": {"agree": 1, "disagree": 0}, "mean_difference": 1.1, "mean_absolute_difference_as_percent_of_the_mean_size": 26.4, "mean_absolute_difference_in_changes_between_members_as_percent_of_their_mean_size": 6.6}}}, {"quantity": "the mean strain of the free lattice, in per cent", "methods_and_checks": ["Single points, in VASP unless another code is named, on r²SCAN+rVV10 structures that the learned potential PET-MAD searched, at 0 K with static nuclei. One-shot HSE06 is HSE06's energy and levels on r²SCAN+rVV10's orbitals, without self-consistency. It hasn't been checked against measurements. A search with twice the effort, from another seed, found a lower form, by over 0.02 J/m², in 0 of 40 bare films that keep their phase. The largest gain was 0.00 J/m², or 0% of their mean surface energy. The records give the forms so found, but a film with no such start may have missed as much."], "members": [{"member": "HfO2", "note": "It has left its phase, as it was cut, and its middle fits the polar orthorhombic (Pmn2₁) crystal. The levels' k-mesh misses the film's lowest empty level, so its electron affinity and gap aren't given.", "r²SCAN+rVV10": 0.63}, {"member": "ZrO2", "note": "It isn't the lowest form, as even at the crystal's own lattice a film that we count as having left this phase lies 0.39 J/m² lower in r²SCAN+rVV10.", "r²SCAN+rVV10": 0.35}, {"member": "Hf0.5Zr0.5O2", "note": "It has left its phase, as it was cut.", "r²SCAN+rVV10": 1.2}]}]}